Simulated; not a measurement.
{"formula": "NiFe2(PO4)2", "space_group": "P2_1/c", "property": "infrared spectrum", "method": {"name": "r²SCAN+U (U = 2.4 eV on Ni and 2.5 eV on Fe), from the harmonic vibrations at Γ and the Born charges, with those charges from Berry phases, and with the electronic permittivity in HSE06", "program": "dft", "known_error": "In our tests of r²SCAN on 200 measured infrared and Raman lines of 41 crystals, half of the frequencies were within 1.6% and nine in ten within 7%, soft ones worst, but no intensity was compared with a measurement; none of those tests was on a magnet."}, "notes": ["In our tests HSE06's electronic permittivity was 5% below the measured one in MnO, and 7 to 25% below PBEsol+U's in four oxides.", "By symmetry, the optical modes are 18Ag + 18Bg, seen in Raman spectra alone; and 20Au + 19Bu, seen in infrared spectra alone.", "Only a few kinds of bond are examined in naming a mode's motion, so it may also stretch others.", "The magnetic order has less symmetry than the atoms, and the modes are averaged over its domains, so any splitting that it causes is left out.", "The lines are at their harmonic, transverse frequencies. Stability away from Γ wasn't calculated. Intensities are areas, averaged over directions and for a mole of the formula as it's written. A relative one has the largest as 100, and is null where symmetry forbids the line. Brackets give the direction of the field that is absorbed. Only the main shares of the kinetic energy are given.", "The remaining notes are on the crystal's structure and ground state.", "In our tests on oxides, the gap in r²SCAN with a U missed measured ones by 0.5 eV on average, and was about as often too wide as too narrow.", "r²SCAN+U can choose the wrong magnetic order, or give one to a crystal that really has none."], "caution": "The crystal's structure or ground state is in some doubt; see the notes after the results.", "values": {"infrared_active_lines": 39, "strongest_line_cm-1": 1043, "its_intensity_km_per_mol": 1843, "total_intensity_km_per_mol": 8161, "highest_polar_longitudinal_frequency_cm-1": 1155, "lines": [{"frequency_cm-1": 84, "symmetry": "Au (∥ b)", "relative_intensity": 0, "raman_active": false, "kinetic_energy": "O 37%, Ni 25%, P 21%", "motion": "shifts PO₄ groups"}, {"frequency_cm-1": 106, "symmetry": "Bg", "relative_intensity": null, "raman_active": true, "kinetic_energy": "Fe 54%, O 34%"}, {"frequency_cm-1": 109, "symmetry": "Ag", "relative_intensity": null, "raman_active": true, "kinetic_energy": "O 48%, Fe 36%, P 16%"}, {"frequency_cm-1": 119, "symmetry": "Ag", "relative_intensity": null, "raman_active": true, "kinetic_energy": "Fe 60%, O 31%"}, {"frequency_cm-1": 123, "symmetry": "Bu (⊥ b)", "relative_intensity": 0, "raman_active": false, "kinetic_energy": "O 39%, Ni 39%, P 22%", "motion": "shifts PO₄ groups"}, {"frequency_cm-1": 148, "symmetry": "Bg", "relative_intensity": null, "raman_active": true, "kinetic_energy": "Fe 69%, O 24%"}, {"frequency_cm-1": 155, "symmetry": "Au (∥ b)", "relative_intensity": 0, "raman_active": false, "kinetic_energy": "Ni 42%, Fe 33%, O 21%"}, {"frequency_cm-1": 157, "symmetry": "Bu (⊥ b)", "relative_intensity": 1, "raman_active": false, "kinetic_energy": "Ni 50%, O 27%, Fe 22%"}, {"frequency_cm-1": 159, "symmetry": "Au (∥ b)", "relative_intensity": 0, "raman_active": false, "kinetic_energy": "Ni 48%, Fe 31%, O 19%"}, {"frequency_cm-1": 168, "symmetry": "Ag", "relative_intensity": null, "raman_active": true, "kinetic_energy": "Fe 71%, O 19%"}, {"frequency_cm-1": 169, "symmetry": "Bg", "relative_intensity": null, "raman_active": true, "kinetic_energy": "O 50%, Fe 31%, P 19%", "motion": "shifts PO₄ groups"}, {"frequency_cm-1": 175, "symmetry": "Au (∥ b)", "relative_intensity": 3, "raman_active": false, "kinetic_energy": "Fe 45%, O 30%"}, {"frequency_cm-1": 179, "symmetry": "Bu (⊥ b)", "relative_intensity": 0, "raman_active": false, "kinetic_energy": "Fe 94%"}, {"frequency_cm-1": 189, "symmetry": "Bg", "relative_intensity": null, "raman_active": true, "kinetic_energy": "O 74%, Fe 19%", "motion": "turns PO₄ groups"}, {"frequency_cm-1": 189, "symmetry": "Ag", "relative_intensity": null, "raman_active": true, "kinetic_energy": "O 55%, Fe 42%"}, {"frequency_cm-1": 199, "symmetry": "Au (∥ b)", "relative_intensity": 0, "raman_active": false, "kinetic_energy": "Ni 36%, Fe 35%, O 24%"}, {"frequency_cm-1": 211, "symmetry": "Bu (⊥ b)", "relative_intensity": 4, "raman_active": false, "kinetic_energy": "Ni 38%, Fe 30%, O 27%"}, {"frequency_cm-1": 217, "symmetry": "Au (∥ b)", "relative_intensity": 0, "raman_active": false, "kinetic_energy": "O 52%, Fe 40%"}, {"frequency_cm-1": 217, "symmetry": "Ag", "relative_intensity": null, "raman_active": true, "kinetic_energy": "O 69%, P 16%"}, {"frequency_cm-1": 237, "symmetry": "Bg", "relative_intensity": null, "raman_active": true, "kinetic_energy": "O 42%, Fe 40%, P 18%"}, {"frequency_cm-1": 239, "symmetry": "Ag", "relative_intensity": null, "raman_active": true, "kinetic_energy": "O 61%, Fe 21%, P 18%"}, {"frequency_cm-1": 241, "symmetry": "Bu (⊥ b)", "relative_intensity": 6, "raman_active": false, "kinetic_energy": "O 42%, Ni 34%, Fe 17%"}, {"frequency_cm-1": 250, "symmetry": "Bu (⊥ b)", "relative_intensity": 6, "raman_active": false, "kinetic_energy": "O 60%, Fe 24%, Ni 16%"}, {"frequency_cm-1": 254, "symmetry": "Au (∥ b)", "relative_intensity": 0, "raman_active": false, "kinetic_energy": "O 65%, Ni 16%"}, {"frequency_cm-1": 256, "symmetry": "Bg", "relative_intensity": null, "raman_active": true, "kinetic_energy": "O 64%, Fe 24%"}, {"frequency_cm-1": 262, "symmetry": "Bu (⊥ b)", "relative_intensity": 21, "raman_active": false, "kinetic_energy": "O 41%, Fe 28%, Ni 20%", "motion": "stretches Fe–O"}, {"frequency_cm-1": 273, "symmetry": "Au (∥ b)", "relative_intensity": 21, "raman_active": false, "kinetic_energy": "O 46%, Ni 30%"}, {"frequency_cm-1": 276, "symmetry": "Ag", "relative_intensity": null, "raman_active": true, "kinetic_energy": "O 79%"}, {"frequency_cm-1": 295, "symmetry": "Ag", "relative_intensity": null, "raman_active": true, "kinetic_energy": "O 81%", "motion": "turns PO₄ groups"}, {"frequency_cm-1": 297, "symmetry": "Bg", "relative_intensity": null, "raman_active": true, "kinetic_energy": "O 57%, Fe 23%, P 21%", "motion": "shifts PO₄ groups"}, {"frequency_cm-1": 299, "symmetry": "Au (∥ b)", "relative_intensity": 0, "raman_active": false, "kinetic_energy": "O 72%, Fe 25%", "motion": "turns PO₄ groups"}, {"frequency_cm-1": 305, "symmetry": "Ag", "relative_intensity": null, "raman_active": true, "kinetic_energy": "O 54%, Fe 28%, P 18%", "motion": "shifts PO₄ groups"}, {"frequency_cm-1": 320, "symmetry": "Bg", "relative_intensity": null, "raman_active": true, "kinetic_energy": "O 73%, Fe 17%", "motion": "turns PO₄ groups"}, {"frequency_cm-1": 324, "symmetry": "Au (∥ b)", "relative_intensity": 5, "raman_active": false, "kinetic_energy": "O 76%", "motion": "turns PO₄ groups"}, {"frequency_cm-1": 326, "symmetry": "Bu (⊥ b)", "relative_intensity": 10, "raman_active": false, "kinetic_energy": "O 46%, Ni 46%", "motion": "stretches Ni–O"}, {"frequency_cm-1": 335, "symmetry": "Bu (⊥ b)", "relative_intensity": 3, "raman_active": false, "kinetic_energy": "O 84%", "motion": "turns PO₄ groups"}, {"frequency_cm-1": 342, "symmetry": "Au (∥ b)", "relative_intensity": 3, "raman_active": false, "kinetic_energy": "Ni 55%, O 27%", "motion": "stretches Ni–O"}, {"frequency_cm-1": 344, "symmetry": "Bg", "relative_intensity": null, "raman_active": true, "kinetic_energy": "O 76%, Fe 15%", "motion": "stretches Fe–O"}, {"frequency_cm-1": 358, "symmetry": "Bu (⊥ b)", "relative_intensity": 10, "raman_active": false, "kinetic_energy": "O 73%", "motion": "turns PO₄ groups"}, {"frequency_cm-1": 398, "symmetry": "Ag", "relative_intensity": null, "raman_active": true, "kinetic_energy": "O 94%", "motion": "bends PO₄ groups"}, {"frequency_cm-1": 402, "symmetry": "Bg", "relative_intensity": null, "raman_active": true, "kinetic_energy": "O 96%", "motion": "bends PO₄ groups"}, {"frequency_cm-1": 436, "symmetry": "Au (∥ b)", "relative_intensity": 2, "raman_active": false, "kinetic_energy": "O 94%", "motion": "bends PO₄ groups"}, {"frequency_cm-1": 446, "symmetry": "Bu (⊥ b)", "relative_intensity": 1, "raman_active": false, "kinetic_energy": "O 94%", "motion": "bends PO₄ groups"}, {"frequency_cm-1": 468, "symmetry": "Ag", "relative_intensity": null, "raman_active": true, "kinetic_energy": "O 98%", "motion": "bends PO₄ groups"}, {"frequency_cm-1": 488, "symmetry": "Bg", "relative_intensity": null, "raman_active": true, "kinetic_energy": "O 96%", "motion": "bends PO₄ groups"}, {"frequency_cm-1": 501, "symmetry": "Au (∥ b)", "relative_intensity": 0, "raman_active": false, "kinetic_energy": "O 94%", "motion": "bends PO₄ groups"}, {"frequency_cm-1": 509, "symmetry": "Bu (⊥ b)", "relative_intensity": 7, "raman_active": false, "kinetic_energy": "O 84%", "motion": "bends PO₄ groups"}, {"frequency_cm-1": 518, "symmetry": "Au (∥ b)", "relative_intensity": 0, "raman_active": false, "kinetic_energy": "O 79%, P 19%", "motion": "bends PO₄ groups"}, {"frequency_cm-1": 524, "symmetry": "Bu (⊥ b)", "relative_intensity": 9, "raman_active": false, "kinetic_energy": "O 88%", "motion": "bends PO₄ groups"}, {"frequency_cm-1": 543, "symmetry": "Ag", "relative_intensity": null, "raman_active": true, "kinetic_energy": "O 80%, P 19%", "motion": "bends PO₄ groups"}, {"frequency_cm-1": 551, "symmetry": "Bg", "relative_intensity": null, "raman_active": true, "kinetic_energy": "O 80%, P 19%", "motion": "bends PO₄ groups"}, {"frequency_cm-1": 571, "symmetry": "Bu (⊥ b)", "relative_intensity": 18, "raman_active": false, "kinetic_energy": "O 72%, P 27%", "motion": "bends PO₄ groups"}, {"frequency_cm-1": 580, "symmetry": "Au (∥ b)", "relative_intensity": 0, "raman_active": false, "kinetic_energy": "O 81%, P 17%", "motion": "bends PO₄ groups"}, {"frequency_cm-1": 596, "symmetry": "Ag", "relative_intensity": null, "raman_active": true, "kinetic_energy": "O 81%, P 19%", "motion": "bends PO₄ groups"}, {"frequency_cm-1": 604, "symmetry": "Au (∥ b)", "relative_intensity": 27, "raman_active": false, "kinetic_energy": "O 73%, P 26%", "motion": "bends PO₄ groups"}, {"frequency_cm-1": 613, "symmetry": "Bg", "relative_intensity": null, "raman_active": true, "kinetic_energy": "O 82%, P 16%", "motion": "bends PO₄ groups"}, {"frequency_cm-1": 622, "symmetry": "Bu (⊥ b)", "relative_intensity": 4, "raman_active": false, "kinetic_energy": "O 73%, P 25%", "motion": "bends PO₄ groups"}, {"frequency_cm-1": 625, "symmetry": "Ag", "relative_intensity": null, "raman_active": true, "kinetic_energy": "O 76%, P 23%", "motion": "bends PO₄ groups"}, {"frequency_cm-1": 633, "symmetry": "Bg", "relative_intensity": null, "raman_active": true, "kinetic_energy": "O 77%, P 22%", "motion": "bends PO₄ groups"}, {"frequency_cm-1": 886, "symmetry": "Bg", "relative_intensity": null, "raman_active": true, "kinetic_energy": "O 68%, P 32%", "motion": "stretches P–O antisymmetrically"}, {"frequency_cm-1": 887, "symmetry": "Bu (⊥ b)", "relative_intensity": 57, "raman_active": false, "kinetic_energy": "O 73%, P 27%", "motion": "stretches P–O"}, {"frequency_cm-1": 902, "symmetry": "Ag", "relative_intensity": null, "raman_active": true, "kinetic_energy": "O 73%, P 27%", "motion": "stretches P–O"}, {"frequency_cm-1": 904, "symmetry": "Au (∥ b)", "relative_intensity": 2, "raman_active": false, "kinetic_energy": "O 80%, P 20%", "motion": "stretches P–O"}, {"frequency_cm-1": 959, "symmetry": "Bg", "relative_intensity": null, "raman_active": true, "kinetic_energy": "O 91%", "motion": "stretches P–O"}, {"frequency_cm-1": 961, "symmetry": "Bu (⊥ b)", "relative_intensity": 24, "raman_active": false, "kinetic_energy": "O 88%", "motion": "stretches P–O"}, {"frequency_cm-1": 965, "symmetry": "Ag", "relative_intensity": null, "raman_active": true, "kinetic_energy": "O 84%, P 16%", "motion": "stretches P–O"}, {"frequency_cm-1": 975, "symmetry": "Au (∥ b)", "relative_intensity": 9, "raman_active": false, "kinetic_energy": "O 80%, P 19%", "motion": "stretches P–O"}, {"frequency_cm-1": 1043, "symmetry": "Bu (⊥ b)", "relative_intensity": 100, "raman_active": false, "kinetic_energy": "O 58%, P 42%", "motion": "stretches P–O antisymmetrically"}, {"frequency_cm-1": 1049, "symmetry": "Ag", "relative_intensity": null, "raman_active": true, "kinetic_energy": "O 58%, P 42%", "motion": "stretches P–O antisymmetrically"}, {"frequency_cm-1": 1053, "symmetry": "Bg", "relative_intensity": null, "raman_active": true, "kinetic_energy": "O 56%, P 44%", "motion": "stretches P–O antisymmetrically"}, {"frequency_cm-1": 1065, "symmetry": "Au (∥ b)", "relative_intensity": 79, "raman_active": false, "kinetic_energy": "O 58%, P 42%", "motion": "stretches P–O antisymmetrically"}, {"frequency_cm-1": 1071, "symmetry": "Bg", "relative_intensity": null, "raman_active": true, "kinetic_energy": "O 59%, P 41%", "motion": "stretches P–O antisymmetrically"}, {"frequency_cm-1": 1072, "symmetry": "Bu (⊥ b)", "relative_intensity": 5, "raman_active": false, "kinetic_energy": "O 57%, P 43%", "motion": "stretches P–O antisymmetrically"}, {"frequency_cm-1": 1074, "symmetry": "Ag", "relative_intensity": null, "raman_active": true, "kinetic_energy": "O 58%, P 42%", "motion": "stretches P–O antisymmetrically"}, {"frequency_cm-1": 1132, "symmetry": "Au (∥ b)", "relative_intensity": 1, "raman_active": false, "kinetic_energy": "O 57%, P 43%", "motion": "stretches P–O antisymmetrically"}]}, "structure": {"cell": {"a": 6.035, "b": 4.713, "c": 10.406, "beta": 90.81}, "sites": [["Ni", "2a", 0, 0, 0], ["Fe", "4e", 0.2637, 0.0241, 0.718], ["P", "4e", 0.2375, 0.5746, 0.9027], ["O", "4e", 0.0272, 0.7264, 0.8413], ["O", "4e", 0.2202, 0.2485, 0.399], ["O", "4e", 0.2442, 0.6949, 0.0402], ["O", "4e", 0.4289, 0.6829, 0.8204]], "relaxed_in": "r²SCAN+U (U = 2.4 eV on Ni and 2.5 eV on Fe)", "starting_structure": "a calculated one from the Materials Project"}, "ground_state": {"method": "r²SCAN+U", "program": "dft", "energy_above_hull_meV_per_atom": 0, "magnetic_order": "ferrimagnetic", "kind_of_order_is_decided_in_this_method": false}, "notes_on_the_results": {"notes": ["The Born charges, as means over directions and each element's atoms, are 2.03 for Ni, 2.43 for Fe, 3.53 for P and −1.74 for O. A line's dipole needn't follow from the mean Born charges, since their principal values run from 1.22 to 2.73 for Ni and from −2.73 to −0.94 for O.", "The remaining notes are on the crystal's structure and ground state.", "The magnetic order is undecided, since the lowest states are too close to rank with confidence."]}, "run_times": {"this_property": ["r²SCAN+U finite-difference Γ-point phonons with their ground state (26 atoms, 48 k-points, spin-polarised): 76 min on 16 vCPUs (AMD EPYC).", "r²SCAN+U single point with Berry-phase polarisation, 79 runs (26 atoms, 90 k-points, spin-polarised): 2.6 to 6.4 min each on 16 vCPUs (AMD EPYC), summing to 4.7 h.", "HSE06 single point (26 atoms, 18 k-points, spin-polarised): 7.8 min on 16 vCPUs (AMD EPYC).", "HSE06 DFPT permittivity and Born charges with their ground state (26 atoms, 18 k-points, spin-polarised): 31 min on 32 vCPUs (AMD EPYC).", "Together these used 114 vCPU-hours."]}}